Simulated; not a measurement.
{"property": "capture of carriers at a defect's level", "host": "α-quartz SiO₂", "formula": "SiO2", "space_group": "P3_221", "defect": "Re on a site of Si", "symbol": "Re_Si", "level": "(+2/+1)", "series": ["Capture at the levels of Re_Si in α-quartz SiO₂", "Capture at the (+2/+1) level of Re_Si in α-quartz SiO₂, alone and with a neighbouring defect", "Capture at the (+2/+1) level of defects on a site of Si in α-quartz SiO₂", "Capture at the (+2/+1) level of Re on a cation's site, in several hosts"], "method": "Every value is calculated by DFT, and not measured, in our plane-wave PAW DFT code. Each is under its method's name: the screened hybrid HSE06; DD-r²SCAN, which is r²SCAN with a share of 1/ε∞ = 0.417 of unscreened exact exchange; the middle-range hybrid HISS; or plain r²SCAN, whose gap is too narrow. The cell has 144 sites, on r²SCAN's lattice, with one mean-value k-point and smooth cutoffs centred on 510 eV (HSE06 and HISS) and 540 eV (DD-r²SCAN and r²SCAN). Each charge's start came from a search of many sites, shapes and spins in r²SCAN and HSE06. HSE06 relaxed those starts. To find two states that a downhill path joins, one charge's structure is then given the other charge and relaxed. Each method relaxed both states at those spins, and followed each along the line through the minima, with closed shells kept unpolarised. Lower electronic states were searched for at both minima's structures, and not at the other points. The points take a looser SCF tolerance than the default, which moved a test's energy by under 0.2 meV. Where the carrier leaves its orbital on the defect, the difference of the two curves is extended as a straight line. Levels have Kumagai and Oba's correction (Phys. Rev. B 89, 195205), and count from that method's own band edges. The ions beyond the cell are added, as a second vibration that a point charge displaces, to the relaxation energies, Huang–Rhys factors, light, barriers and cross-sections. Cross-sections follow Alkauskas, Yan and Van de Walle (Phys. Rev. B 90, 075202), on each method's anharmonic curves. All take HSE06's electron–phonon coupling with the bands within 26 meV of the edge, uncorrected for the cell's charge, and a point charge's Sommerfeld factor at HSE06's harmonic mean mass. That analysis is by our own code. There is no spin–orbit coupling, dispersion term, vibrational entropy or narrowing of the gap by vibrations.", "lab_check": {"result": "This kind missed most of the marks that were set before it was compared with measurements. Only its levels passed. The figures are HSE06's, mostly for Si, Ge and GaN, and no gate oxide or silicon nitride was checked.", "levels": "Passed in HSE06 and DD-r²SCAN, and missed in the other two. 55 of 57 were found, and missed by 0.13 eV on average (10% of the gap), and by up to 0.67. DD-r²SCAN's missed by 0.13, HISS's by 0.18 and r²SCAN's by 0.28. Differences within a host missed by 0.14 eV, which is 90% of their mean size, though those over 0.2 eV had the right sign in 93% of pairs. The only three in oxides (Ga₂O₃ and ZnO) were all about 0.4 eV too shallow (34 to 71% of their depth). HSE06's gaps of GaN and AlN are 8% too narrow, and the other hybrids' 5 to 16% too wide. Oxides' gaps may be further off.", "relaxation_energies": "Missed. 20 were too large by 0.17 eV on average (53% of the measured mean), as an offset and not a factor, and the other hybrids' were larger still. In GaN about 0.07 eV of that comes from how the measured ones are defined. Changes within a host were good to 28%, and those over 0.1 eV had the right sign in 96% of pairs. Ten phonon energies were 37% too low, largely as they leave out the ions beyond the cell.", "light": "Missed. All 16 energies were too low, by 0.45 eV on average (17%; DD-r²SCAN's missed by 12% and HISS's by 11%) and by up to 1.3 in ZnO, though changes over 0.2 eV within a host all had the right sign. Ten widths in GaN were within 11% on average, but their order was unreliable.", "cross_sections": "Missed badly. 30 of 44 got a value. The 16 that release under three times their relaxation energy were off by a median factor of 10, and by up to 10⁵. The other 14 were off by a median factor of about 6,000, and by up to 10¹⁰ or more, nearly all too low, as were all 7 at attractive centres.", "barriers": "Missed. The cross-sections' own had a value for only 11, which missed by 0.02 eV on average, or as much as their size. Of the 16 classical barriers on the curves, 8 were under 0.1 eV, and the rest were 0.12 to 2.3 eV. So a high barrier or a small cross-section here doesn't show that the real capture is slow."}, "known_error": "A random sample, of 69 levels of 25 defects, was repeated in HSE06 in a cell about twice as large, at one k-point. In gaps over 2 eV the levels moved by 0.3% of the gap on average, the relaxation energies by 1.5% of their mean and the barriers by 5% of theirs. In narrower gaps those were 1.3%, 7% and 27%, the last mostly in a few cases. Cross-sections typically moved under twofold, but at worst by over 10⁵ (in Ge). By the later, fuller set of those repeats, about one in nine distances between the minima, and one in seven Huang–Rhys factors, moved by 10% or more. Searching 26 crossings in all coordinates changed their barriers by about 20% of their mean, and lowered 5 by over 0.1 eV. In a small cell, VASP's HSE06 repeated 172 sums of the two relaxation energies to 0.3% of their mean in the wider gaps, and to 0.5% in the narrower. In one more it ended in another electronic state, and was 55% higher. A barrier that rests on an extended curve is rough. Searching 47 defects again, with three times the random moves, found a state that was over 0.1 eV lower at 5 of their 154 stable charges (3%), all in oxides.", "definitions": "Q is the mass-weighted distance along the straight line from the higher charge's minimum (x = 0) to the lower's (x = 1). A charge's relaxation energy is its energy at the other's structure above its own minimum. Its phonon energy is from the cell's curvature along Q about that minimum, and its Huang–Rhys factor counts the phonons in its relaxation. A barrier on the curves is the least classical energy at which the two states meet, with the carrier at its band's edge. Tunnelling or a crossing off the line can make a real activation energy far lower, and a repulsive centre's field adds to it. Marcus's is (released − λ)²/4λ, for the mean relaxation energy λ, where the two are within twofold. A capture is inverted if it releases more than the final charge's relaxation energy. Light's energies are vertical ones, between the level and that band's edge. They're given where they lie in the gap and both charges keep the carrier on the defect, and don't show that it glows. A width is at half height, for a Gaussian. It takes one vibration along the line for all those in the cell, and so is narrower than they would give wherever soft and stiff ones both take part. A cross-section is for direct capture by many phonons alone, into one final structure, and is the coefficient over √(3kT/m), with the density-of-states mass. It leaves out capture through excited or hydrogen-like states, other vibrations, Auger capture and light, so a real one can be far larger. The carrier is taken to be in its band, though many oxides trap holes by themselves. A host's atom between the sites, with an empty site beside it, has sometimes just swung aside by about 1 Å, with its bonds whole. A small v is a vacancy.", "notes_with_values_in_HSE06_unless_they_name_another_method": ["Some of these results are doubtful; see the notes after them."], "band_gap_eV": {"HSE06": 7.82, "DD-r²SCAN": 10.58, "HISS": 8.97, "r²SCAN": 6.61}, "level_above_valence_band_eV": {"HSE06": 1.58, "DD-r²SCAN": 2.71, "HISS": 1.94, "r²SCAN": 0.93}, "distance_between_the_minima_u½Å": {"HSE06": 2.38, "DD-r²SCAN": 2.48, "HISS": 2.41, "r²SCAN": 2.39}, "longest_move_of_an_atom_Å": {"HSE06": 0.27, "DD-r²SCAN": 0.29, "HISS": 0.28, "r²SCAN": 0.27}, "part_of_each_relaxation_energy_from_ions_beyond_the_cell_eV": 0.33, "states": [{"charge": 2, "net_spin_μB": 1, "structure_in_HSE06": "One Re lies on a 4-fold site of Si, with 4 O at 1.76 to 1.77 Å.", "relaxation_energy_eV": {"HSE06": 1.26, "DD-r²SCAN": 1.36, "HISS": 1.33, "r²SCAN": 1.19}, "phonon_energy_meV": {"HSE06": 36, "DD-r²SCAN": 36, "HISS": 37, "r²SCAN": 35}, "Huang_Rhys_factor": {"HSE06": 29.0, "DD-r²SCAN": 31.0, "HISS": 30.0, "r²SCAN": 27.0}}, {"charge": 1, "net_spin_μB": 2, "structure_in_HSE06": "One Re lies on a 4-fold site of Si, with 4 O at 1.81 to 1.83 Å.", "relaxation_energy_eV": {"HSE06": 1.29, "DD-r²SCAN": 1.4, "HISS": 1.36, "r²SCAN": 1.22}, "phonon_energy_meV": {"HSE06": 40, "DD-r²SCAN": 40, "HISS": 41, "r²SCAN": 38}, "Huang_Rhys_factor": {"HSE06": 27.0, "DD-r²SCAN": 29.0, "HISS": 28.0, "r²SCAN": 26.0}}], "electron_capture": {"reaction": "Re_Si(+2) + e⁻ → Re_Si(+1)", "centre": "attractive", "energy_released_eV": {"HSE06": 6.25, "DD-r²SCAN": 7.87, "HISS": 7.04, "r²SCAN": 5.68}, "barrier_rests_on_an_extended_curve_in": "HSE06 and r²SCAN", "barrier_on_the_curves_eV": {"HSE06": "over 2.5", "DD-r²SCAN": "over 2.5", "HISS": "over 2.5", "r²SCAN": "over 2.5"}, "Marcus's_barrier_eV": {"HSE06": "over 2.5", "DD-r²SCAN": "over 2.5", "HISS": "over 2.5", "r²SCAN": "over 2.5"}, "emitted_light_eV": {"HSE06": 4.96, "DD-r²SCAN": 6.47, "HISS": 5.68, "r²SCAN": 4.46}, "its_width_at_0_K_eV": {"HSE06": 0.64, "DD-r²SCAN": 0.66, "HISS": 0.66, "r²SCAN": 0.62}, "absorbed_light_that_frees_the_carrier_eV": {"HSE06": 7.51, "DD-r²SCAN": 9.23, "HISS": 8.37}, "doubts_on_the_cross_section": "In HSE06 the capture releases over three times its relaxation energy, where one vibration gives far too little, and other routes usually take over. An attractive centre often captures much faster through its hydrogen-like states.", "direct_multiphonon_cross_section_at_300_K_cm²": {"HSE06": "under 1e-24", "DD-r²SCAN": "under 1e-24", "HISS": "under 1e-24", "r²SCAN": "under 1e-24"}, "in_HSE06": {"coupling_eV_per_u½Å": 0.014, "coupling_taken_at": "Re_Si(+1)", "Sommerfeld_factor_at_300_K": 51.0}}, "hole_capture": {"reaction": "Re_Si(+1) + h⁺ → Re_Si(+2)", "centre": "repulsive", "energy_released_eV": {"HSE06": 1.58, "DD-r²SCAN": 2.71, "HISS": 1.94, "r²SCAN": 0.93}, "barrier_rests_on_an_extended_curve_in": "HSE06, DD-r²SCAN and HISS", "barrier_on_the_curves_eV": {"HSE06": 0.02, "HISS": 0.08, "r²SCAN": 0.02}, "Marcus's_barrier_eV": {"HSE06": 0.02, "DD-r²SCAN": 0.32, "HISS": 0.06, "r²SCAN": 0.02}, "emitted_light_eV": {"HSE06": 0.31, "DD-r²SCAN": 1.35, "HISS": 0.6}, "its_width_at_0_K_eV": {"DD-r²SCAN": 0.65}, "absorbed_light_that_frees_the_carrier_eV": {"HSE06": 2.86, "DD-r²SCAN": 4.11, "HISS": 3.3, "r²SCAN": 2.15}, "no_cross_section": "No usable electron–phonon coupling was obtained."}, "agreement_between_methods": {"the_level_lies": {"in the gap's lower half": "HSE06, DD-r²SCAN, HISS and r²SCAN"}, "the_lower_barrier_on_the_curves_is": {"the hole's": "HSE06, DD-r²SCAN, HISS and r²SCAN"}, "the_electron's_capture_is": {"inverted": "HSE06, DD-r²SCAN, HISS and r²SCAN"}, "the_hole's_capture_is": {"inverted": "HSE06, DD-r²SCAN and HISS", "not inverted": "r²SCAN"}, "range_of_λ_among_the_hybrids_as_percent_of_its_mean": 8}, "atoms_in_HSE06": {"orbital_that_takes_the_carrier": "By Löwdin's projections at x = 0.5 and one k-point, which can make like atoms differ, it has 56% on Re1 (mostly d), 10% on O3 (mostly p), 10% on O4 (mostly p), 9% on O2 (mostly p) and 9% on O1 (mostly p), and 0% on the half of the atoms that is furthest from the defect.", "bonds_and_near_distances_that_change_most_Å_from_+2_to_+1": ["Si3–O1 1.737 → 1.664", "O2–Si4 1.736 → 1.663", "Si1–O4 1.727 → 1.658", "Si2–O3 1.726 → 1.658", "O1–Re1 1.758 → 1.826", "O2–Re1 1.758 → 1.826"], "columns": "atom | place at x = 0, in Å from the defect's middle | move to x = 1, in Å | moments at x = 0 and 1, in μB | Bader charges likewise", "nearest_atoms": ["Re1 | 0.00 0.00 0.00 | -0.01 -0.01 0.01 | 0.66 1.36 | 2.90 2.63", "O1 | 1.44 0.44 0.92 | 0.17 -0.01 -0.20 | 0.09 0.15 | -1.15 -1.28", "O2 | -0.35 1.45 -0.93 | -0.10 0.15 0.20 | 0.09 0.15 | -1.15 -1.28", "O3 | -1.09 -0.64 1.23 | 0.01 0.05 0.12 | 0.06 0.12 | -1.16 -1.29", "O4 | -0.01 -1.28 -1.22 | 0.03 0.03 -0.10 | 0.06 0.12 | -1.16 -1.29", "Si1 | 1.07 -2.45 -1.89 | -0.01 0.04 -0.01 | 0.01 0.01 | 3.34 3.34", "Si2 | -2.65 -0.30 1.90 | 0.03 0.02 0.01 | 0.01 0.01 | 3.34 3.34", "Si3 | 2.59 -0.31 1.98 | -0.03 0.04 -0.09 | 0.01 0.02 | 3.34 3.34", "Si4 | -1.58 2.08 -1.98 | 0.03 -0.01 0.09 | 0.01 0.02 | 3.34 3.34"]}, "curves_in_HSE06": {"columns": "x | Q in u½Å | the cell's energy in eV above its own minimum, of Re_Si(+2) | of Re_Si(+1). Brackets mark a point that the curve leaves out, as one charge's electrons are changing their state there or before it, and a dash one that wasn't obtained.", "points": ["-1.79 | -4.25 | 2.600 | (5.761)", "-1.30 | -3.09 | 1.395 | 4.175", "-0.84 | -1.99 | 0.591 | 2.853", "-0.39 | -0.94 | 0.134 | 1.754", "0.00 | 0.00 | 0.000 | 0.956", "0.25 | 0.59 | 0.056 | 0.556", "0.50 | 1.19 | 0.227 | 0.255", "0.75 | 1.78 | 0.518 | 0.066", "1.00 | 2.38 | 0.931 | 0.000", "1.37 | 3.25 | (1.699) | 0.150", "1.73 | 4.12 | – | 0.609", "2.10 | 5.00 | – | 1.404", "2.49 | 5.92 | – | 2.599"]}, "host_crystal": {"primitive_cell_Å": ["4.9192 0.0000 0.0000", "-2.4596 4.2602 0.0000", "0.0000 0.0000 5.4160"], "supercell_matrix": [[-2, 1, 0], [-2, -3, 0], [2, 1, 2]], "nearest_image_Å": 13, "means_over_directions_in_r²SCAN": {"optical_permittivity": 2.4, "static_permittivity": 4.5, "mean_longitudinal_optical_phonon_meV": 124}, "masses_of_one_band_and_valley_in_HSE06": {"electron": {"density_of_states": 0.49, "harmonic_mean": 0.49}, "hole": {"density_of_states": 4.2, "harmonic_mean": 3.0}}}, "notes_on_the_results": {"notes_with_values_in_HSE06_unless_they_name_another_method": ["A level that involves a strongly relaxed state can depend on the cell. "]}, "run_times": ["HSE06 relaxation and search for lower electronic states in our DFT code (144 atoms): 23 s on one H100.", "HSE06 relaxation and search for lower electronic states in our DFT code, 2 runs (144 atoms): 26 to 30 s each on one H200.", "HSE06 in our DFT code: both charges' relaxations, the points of both curves, and the searches for lower electronic states (144 atoms): 144 s on one H200.", "HSE06 relaxation of the perfect supercell, and band edges in the primitive cell, in our DFT code (144 atoms): 15 s on one H200.", "HSE06 electron–phonon couplings with the band edges in our DFT code (144 atoms): 121 s on one H200.", "DD-r²SCAN in our DFT code: both charges' relaxations, the points of both curves, and the searches for lower electronic states (144 atoms): 239 s on one H200.", "DD-r²SCAN relaxation of the perfect supercell, and band edges in the primitive cell, in our DFT code (144 atoms): 14 s on one H200.", "HISS in our DFT code: both charges' relaxations, the points of both curves, and the searches for lower electronic states (144 atoms): 216 s on one H200.", "HISS relaxation of the perfect supercell, and band edges in the primitive cell, in our DFT code (144 atoms): 24 s on one H200.", "r²SCAN in our DFT code: both charges' relaxations, the points of both curves, and the searches for lower electronic states (144 atoms): 563 s on 32 vCPUs (AMD EPYC).", "r²SCAN relaxation of the perfect supercell, and band edges in the primitive cell, in our DFT code (144 atoms): 10 s on 32 vCPUs (AMD EPYC)."]}